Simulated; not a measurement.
{"formula": "MgGeF6·6H2O", "space_group": "P2_1/c", "property": "Bader charges", "method": {"name": "r²SCAN+rVV10, with Bader's analysis of the density", "program": "our DFT code", "known_error": "In our tests on over 100 crystals, our DFT code's and VASP's mean charges of an element differed by 0.01 e in the median, and by about 0.3 e at most, in perchlorates, where our DFT code's match a calculation with all the electrons."}, "notes": ["A Bader charge is not an oxidation state: in a salt it's usually smaller, and in an alloy it also counts how the atoms share the space.", "Our own script averages the atoms' charges, and gives any maximum of the density on a bond between two like atoms of a non-metal or metalloid to those atoms.", "The remaining notes are on the crystal's structure and ground state.", "In a crystal of molecules, the gap in r²SCAN+rVV10 was typically 35 to 45% narrower than by G₀W₀ in our tests."], "structure": {"cell": {"a": 6.423, "b": 9.378, "c": 8.456, "beta": 98.89}, "sites": [["Mg", "2a", 0, 0, 0], ["Ge", "2d", 0.5, 0, 0.5], ["O", "4e", 0.0565, 0.0484, 0.7756], ["O", "4e", 0.164, 0.1769, 0.0908], ["O", "4e", 0.2765, 0.6158, 0.5329], ["H", "4e", 0.0442, 0.5738, 0.8178], ["H", "4e", 0.1929, 0.0386, 0.7411], ["H", "4e", 0.2699, 0.7183, 0.5158], ["H", "4e", 0.2364, 0.1797, 0.2003], ["H", "4e", 0.2449, 0.235, 0.0271], ["H", "4e", 0.3839, 0.5996, 0.6252], ["F", "4e", 0.2539, 0.5958, 0.9765], ["F", "4e", 0.3682, 0.1539, 0.4027], ["F", "4e", 0.4489, 0.066, 0.6905]], "relaxed_in": "r²SCAN+rVV10", "starting_structure": "a calculated one from the Materials Project"}, "values": {"mean_charges_e": {"Mg": 1.78, "Ge": 2.8, "O": -1.29, "H": 0.64, "F": -0.76}, "mean_basin_volumes_Å3": {"Mg": 4.5, "Ge": 5.4, "O": 18.9, "H": 1.8, "F": 15.3}}, "ground_state": {"method": "r²SCAN+rVV10", "program": "our DFT code", "energy_above_hull_meV_per_atom": 6, "magnetic_order": "none"}, "notes_on_the_results": {"notes": ["The basins leave out 6% of the cell, where the density is under 0.001 electrons per bohr³."]}, "run_times": {"this_property": ["Our DFT code, r²SCAN+rVV10 single point with Bader charges (52 atoms, 84 k-points): 40 s on 16 vCPUs (Intel Xeon)."]}}